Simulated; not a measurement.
{"compound": "Ti(C12H14NO)2(NMe2)2", "formula": "C28H40N4O2Ti", "g_per_mol": 512.5, "ligands_with_charges_guessed_from_their_bond_lengths": {"C12H14NO": "CC([O-])=CC(C)=Nc1ccc(C)cc1, bound by 1 N and 1 O in the start", "NMe2": "C[N-]C, bound by 1 N in the start"}, "crystal": "This packing is hypothetical. The start is the measured structure of Hf(C12H14NO)2(NMe2)2 (at 88 K, Diego Gonzalez-Flores et al., 2013, doi:10.1016/j.ica.2012.10.002; COD 1512971), with its Hf replaced by Ti. A real crystal of the compound, if there is one, may pack or join in another way, which would probably make it less volatile. As it's used here, it's in P2_1/c and is made of molecules, with 4 C28H40N4O2Ti in a primitive cell.", "method": "Plane-wave PAW DFT in VASP 6.6.1, at 520 eV, without spin–orbit coupling. rev-vdW-DF2 relaxed the crystal, with its cell and in its starting symmetry unless a mode at Γ proved clearly unstable, and the free molecule. r²SCAN-D4, r²SCAN+rVV10 and, in all but the dearest crystals, PBE0-D4 are single points on those structures. The compound is taken to stay this crystal and to evaporate whole: melting, other crystal forms, the loss of a ligand and decomposition weren't calculated, so a value doesn't show that it can be sublimed. Each molecule is in a cube that keeps it over 9 Å from its images, with a dipole correction. The crystal's k-mesh is 2×1×1 for its energies, in a primitive cell of 9.1×16.9×17.8 Å, and repeats over at least 10.5 Å for its relaxation. PBE0's exact exchange is cut off at 7 Å in both phases. No larger or smaller molecule was tried in the vapour. Its vibrations weren't calculated, so it has no vapour pressure, and the crystal's stability is untested.", "known_errors": ["In a check against measurements, rev-vdW-DF2 met our marks for enthalpies and temperatures, but missed our mark for changes between like compounds. They're mostly halides, carbonyls, cyclopentadienyls and β-diketonates, with no amide or alkoxide. Some vibrations, single points and gases' shapes were redone after its first scores.", "On 69 measured crystals the enthalpy's mean error was 13% in rev-vdW-DF2, 13% in r²SCAN-D4, 19% in r²SCAN+rVV10 and 11% in PBE0-D4, with biases of +8%, +3%, +17% and +3%. Part of that is the measurements', as two of one compound differ by 13% on average, in the 39 that have several. In rev-vdW-DF2 the change between 92 like pairs was off by 14 kJ/mol (81% of its mean size), with the right sign in 40 of the 53 changes of 10 kJ/mol or more.", "On 29, the kelvins at which a measured pressure is reached were off by 8%, 12%, 8% and 12%, in that order of methods, and the pressures by a mean 1.0, 1.6, 1.0 and 1.7 powers of ten. For the 16 metal-organics, hypothetical packings included, log10 of the calculated pressure over the measured one averaged +1.2, +1.9, +0.1 and +2.4, and 9 M(acac)3's entropies of sublimation were 12 to 20% too high, which r²SCAN+rVV10's high enthalpies offset.", "Hypothetical packings were off by 24% in 25 enthalpies and 15% in 6 temperatures, in rev-vdW-DF2. The worst temperature, ZrBr4's, was off by -44%.", "A second DFT program, our DFT code, repeated 44 early crystals' static energies on the same structures. It differed by a mean 1.5% in r²SCAN+rVV10, but was always lower in rev-vdW-DF2: by 4 to 7% for compounds with carbon, and by up to 18% for halides.", "In small crystals, 680 eV (six tested) or finer grids (five) moved the static energies by 0.6% at most. Another 3 Å on the least vacuum and the mesh's least repeat (eleven) moved them by up to 0.3%, or 2% in SbI3. A larger cell for the vibrations moved six crystals' entropies by up to 1.6%, and their lowest optical modes by up to 7%, but in 39 whose first cell had forces of over 0.04 eV/Å it moved the entropy by up to 6%, and in 17 of those a low mode by 10 to 58%. ", "For a random 30 early molecules of over 35 atoms, a longer search of the gas's shapes, from another seed, gained at most 0.6 kJ/mol (0.3% of the static energy). "], "spin": {"net_unpaired_electrons": "0", "about": "The lowest that was found in r²SCAN, for the molecule in its starting shape. It's held in both phases, with the crystal's molecules parallel.", "others_in_kJ_per_mol_above_it": {"2": 148}}, "sublimation": [{"change": "Ti(C12H14NO)2(NMe2)2, crystal → Ti(C12H14NO)2(NMe2)2, gas", "static_energy_kJ_per_mol": {"rev-vdW-DF2": 157.8, "r²SCAN-D4": 143.5, "r²SCAN+rVV10": 166.8, "PBE0-D4": 134.6, "range": "32.2 kJ/mol, 21% of their mean size"}, "enthalpy_at_298_K_kJ_per_mol_guessed_as_2RT_less": {"rev-vdW-DF2": 152.8, "r²SCAN-D4": 138.5, "r²SCAN+rVV10": 161.8, "PBE0-D4": 129.6, "range": "32.2 kJ/mol, 22% of their mean size"}}], "parts_of_the_first_static_energy_kJ_per_mol": {"parting_the_rigid_molecules_in_rev-vdW-DF2": 167.3, "their_relaxing_in_the_gas_in_rev-vdW-DF2": -9.6, "the_D4_term_of_r²SCAN-D4": 105.4, "the_D4_term_of_PBE0-D4": 164.2}, "in_rev-vdW-DF2": {"mean_bonds_Å": {"relaxed_crystal": {"Ti–O": 1.949, "Ti–N": 2.116}, "gas": {"Ti–O": 1.955, "Ti–N": 2.11}}, "crystal": {"density_g_per_cm3": 1.261, "short_contacts_between_molecules_Å": {"C···H": 2.68, "H···H": 2.11, "C···C": 3.46}, "space_group": "P2_1/c", "hall_symbol": "-P 2ybc", "cell_Å_and_degrees": [17.761, 9.065, 16.885, 90.0, 96.78, 90.0], "fractional_sites": "Ti 0.2392 0.9102 0.2640; O 0.2097 0.8903 0.1495; O 0.2746 0.9695 0.3729; N 0.3351 0.0370 0.2187; N 0.1840 0.1377 0.2639; N 0.3008 0.7304 0.2693; N 0.1430 0.8294 0.2910; C 0.3857 0.2407 0.3048; C 0.4433 0.0000 0.3214; C 0.0797 0.0968 0.1583; C 0.1655 0.2993 0.1458; C 0.4367 0.2940 0.3676; C 0.4940 0.0548 0.3838; C 0.0397 0.1351 0.0852; C 0.1248 0.3370 0.0728; C 0.2965 0.0140 0.0773; C 0.2238 0.2013 0.4015; C 0.3888 0.0932 0.2808; C 0.1428 0.1794 0.1898; C 0.2319 0.9312 0.0820; C 0.2676 0.0786 0.4220; C 0.4920 0.2027 0.4081; C 0.0609 0.2561 0.0411; C 0.3469 0.0635 0.1443; C 0.1823 0.2280 0.3252; C 0.1825 0.8793 0.0090; C 0.3104 0.0615 0.5035; C 0.5484 0.2616 0.4742; C 0.0150 0.2996 0.9640; C 0.4170 0.1459 0.1261; C 0.1349 0.3668 0.3192; C 0.3145 0.6460 0.3423; C 0.3441 0.6745 0.2087; C 0.1009 0.7181 0.2427; C 0.0983 0.8907 0.3492; H 0.3423 0.3131 0.2745; H 0.4453 0.8843 0.3035; H 0.0625 0.0022 0.1918; H 0.2155 0.3632 0.1692; H 0.4329 0.4096 0.3856; H 0.5365 0.9806 0.4144; H 0.9901 0.0696 0.0621; H 0.1434 0.4311 0.0393; H 0.3114 0.0408 0.0180; H 0.2187 0.2831 0.4480; H 0.1800 0.7575 0.0085; H 0.2025 0.9172 0.9534; H 0.1243 0.9193 0.0119; H 0.2978 0.1510 0.5438; H 0.2971 0.9541 0.5294; H 0.3716 0.0613 0.4976; H 0.5309 0.3705 0.4945; H 0.6049 0.2759 0.4543; H 0.5556 0.1870 0.5261; H 0.9716 0.3828 0.9739; H 0.9846 0.2046 0.9349; H 0.0508 0.3481 0.9218; H 0.4179 0.2589 0.1502; H 0.4194 0.1521 0.0615; H 0.4685 0.0907 0.1547; H 0.0837 0.3551 0.2761; H 0.1675 0.4603 0.2993; H 0.1184 0.3955 0.3781; H 0.2946 0.5299 0.3340; H 0.2859 0.6967 0.3897; H 0.3762 0.6410 0.3637; H 0.3291 0.5577 0.1933; H 0.4062 0.6751 0.2284; H 0.3341 0.7402 0.1538; H 0.0765 0.6351 0.2805; H 0.1371 0.6620 0.2035; H 0.0520 0.7665 0.2040; H 0.0786 0.8028 0.3875; H 0.0461 0.9473 0.3210; H 0.1312 0.9712 0.3877"}, "gas": {"Ti(C12H14NO)2(NMe2)2": {"search": "The learned potential OrbMol-v2 relaxed 40 shaken starts, with any groups turned, and no other isomer tried. DFT relaxed the shape that it has in the crystal's start, and the potential's lowest. The second ended lower, by 0.3 kJ/mol.", "ligand_atoms_at_bonding_distance": "Ti has 4 N and 2 O", "dipole_D": 2.66, "structure_Å": "Ti -1.010 0.074 0.711; O -1.913 0.309 -1.007; O 0.278 -0.190 2.157; N 0.084 -1.515 -0.485; N 0.630 1.463 -0.017; N -2.275 -1.288 1.307; N -1.857 1.588 1.603; C 0.670 -3.203 1.194; C 2.424 -1.949 0.116; C -0.586 3.196 -1.253; C 0.886 1.708 -2.447; C 1.628 -3.884 1.944; C 3.374 -2.631 0.876; C -0.906 3.831 -2.452; C 0.555 2.345 -3.642; C -1.035 -1.194 -2.600; C 2.211 1.108 1.772; C 1.061 -2.234 0.261; C 0.325 2.133 -1.237; C -1.871 -0.161 -2.219; C 1.475 0.190 2.498; C 2.996 -3.612 1.802; C -0.345 3.419 -3.669; C -0.102 -1.856 -1.749; C 1.787 1.734 0.562; C -2.815 0.492 -3.189; C 2.008 -0.434 3.757; C 4.021 -4.317 2.651; C -0.732 4.077 -4.967; C 0.672 -3.003 -2.365; C 2.733 2.755 -0.033; C -2.921 -2.293 0.495; C -2.632 -1.410 2.705; C -3.276 1.839 1.454; C -1.213 2.594 2.415; H -0.393 -3.410 1.326; H 2.734 -1.173 -0.591; H -1.044 3.514 -0.314; H 1.577 0.860 -2.444; H 1.303 -4.643 2.662; H 4.434 -2.391 0.750; H -1.614 4.665 -2.443; H 1.003 1.996 -4.577; H -1.098 -1.539 -3.632; H 3.192 1.387 2.158; H -2.575 1.566 -3.251; H -3.848 0.410 -2.814; H -2.754 0.047 -4.191; H 3.011 -0.066 4.009; H 1.321 -0.226 4.593; H 2.042 -1.527 3.627; H 3.702 -5.339 2.901; H 4.182 -3.784 3.605; H 4.994 -4.375 2.142; H 0.075 4.006 -5.711; H -0.973 5.141 -4.822; H -1.624 3.598 -5.406; H 0.227 -3.305 -3.321; H 0.700 -3.869 -1.687; H 1.720 -2.716 -2.548; H 2.190 3.659 -0.348; H 3.226 2.356 -0.934; H 3.511 3.033 0.689; H -2.664 -3.324 0.828; H -2.634 -2.200 -0.561; H -4.027 -2.210 0.561; H -2.165 -0.608 3.294; H -2.297 -2.383 3.126; H -3.733 -1.358 2.847; H -3.465 2.802 0.931; H -3.780 1.905 2.442; H -3.751 1.039 0.871; H -1.651 2.623 3.437; H -1.340 3.616 1.991; H -0.136 2.401 2.511"}}}, "run_times": ["r²SCAN single point on a molecule, to choose its spin, in VASP, 2 runs (75 atoms): 147 to 249 s each on 32 vCPUs (AMD EPYC).", "rev-vdW-DF2 relaxation of a crystal and its cell in VASP (300 atoms): 3,871 s on 32 vCPUs (AMD EPYC).", "single points on a crystal, up to r²SCAN+rVV10, in VASP (300 atoms): 1,705 s on 32 vCPUs (AMD EPYC).", "single points on a crystal, up to PBE0, in VASP (300 atoms): 5,629 s on 32 vCPUs (AMD EPYC).", "rev-vdW-DF2 single point on a molecule in its crystal's shape, in VASP (75 atoms): 233 s on 32 vCPUs (AMD EPYC).", "a search of a molecule's shapes, with the learned potential OrbMol-v2 (75 atoms): 313 s on 8 vCPUs (Intel Xeon).", "rev-vdW-DF2 relaxation of a molecule in VASP, 2 runs (75 atoms): 874 to 1,657 s each on 32 vCPUs (AMD EPYC, Intel Xeon).", "single points on a molecule, up to r²SCAN+rVV10, in VASP (75 atoms): 1,206 s on 32 vCPUs (AMD EPYC).", "single points on a molecule, up to PBE0, in VASP (75 atoms): 546 s on 32 vCPUs (AMD EPYC)."]}